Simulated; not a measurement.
{"formula": "MnFe2O4", "space_group": "Fd-3m", "property": "the band gap in LAK, TASK, mTASK or HLE17, semilocal stand-ins for a hybrid", "method": {"name": "a meta-GGA made for gaps, starting from the crystal as relaxed in r²SCAN+U (U = 1.7 eV on Mn and 2.5 eV on Fe)", "program": "VASP 6.6.1", "settings": {"functional": "LAK"}, "run_in": "LAK", "in_general": "Each meta-GGA is self-consistent on the ground state's structure and magnetic order, without spin–orbit coupling. In our tests against measured gaps, mean errors for s–p semiconductors and wide-gap insulators were: TASK +0.1 and −0.5 eV, mTASK +0.4 and +0.5, LAK −0.2 and −2.4, HLE17 −0.3 and −1.7, and r²SCAN −0.6 and −2.5. All were low for oxides with empty d shells, and TASK averaged −0.7 in oxides and fluorides. VASP gives the levels, and our own scripts find the band edges. Any check in GPAW calls Libxc through a wrapper of our own for LAK and HLE17, and makes some of its PAW files afresh.", "caveats": ["It is calculated as a normal spinel, with all the Mn on the tetrahedral sites. Real samples are partly inverted."]}, "structure": {"origin_choice": 2, "cell": {"a": 8.532}, "sites": [["Mn", "8a", 0.125, 0.125, 0.125], ["Fe", "16d", 0.5, 0.5, 0.5], ["O", "32e", 0.2613, 0.2613, 0.2613]], "relaxed_in": "r²SCAN+U (U = 1.7 eV on Mn and 2.5 eV on Fe)", "starting_structure": "a measured one from the Crystallography Open Database"}, "values": {"band_gap_in_LAK_in_eV": 0.38, "excess_of_the_least_direct_gap_over_the_band_gap_in_LAK_in_eV": 0}, "notes_on_the_results": {"notes": ["Band gap in LAK, by VASP, on the structure and in the magnetic order that r²SCAN+U gave: 0.38 eV, direct, at Γ. Both edges belong to the minority spin.", "Band gap in r²SCAN+U itself, by our DFT code in the ground state: 1.03 eV, direct, at Γ.", "Moments within atomic spheres in LAK: Mn 3.87 μB (r²SCAN+U has 3.93), Fe 3.95 μB (r²SCAN+U has 3.99), O 0.28 μB (r²SCAN+U has 0.26)."]}, "run_times": {"this_calculation": ["VASP, LAK ground state and band-edge search, including its r²SCAN start (14 atoms, 4×4×4 k-mesh, spin-polarised): 8.6 min on 16 vCPUs (Intel Xeon)."]}}